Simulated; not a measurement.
{"material": "amorphous Ge₂₅S₇₅", "nominal_atomic_percent": {"Ge": 25.0, "S": 75.0}, "how_its_cells_were_made": "A learned potential (a NEP) cooled 6 melts of about 100 atoms (starting temperature 1200 K) at 0.7 K/ps, under 0.3 GPa, and another, PET-MAD, annealed them. VASP, in r²SCAN+rVV10 without spin, then relaxed each glass's atoms and volume at 0 K. The melts were cooled under a load, which was chosen to bring six trial glasses near their measured densities. So fast a quench leaves more disorder than a real glass has, and the composition may really crystallise or unmix.", "cell": "Number 6 of 6. One cell's values scatter about the glass's.", "atoms_in_the_cell": {"Ge": 25, "S": 75}, "structure": {"method": "A learned potential's quench, last relaxed in r²SCAN+rVV10 by our DFT code.", "cubic_cell_side_angstrom": 14.32, "positions_angstrom": {"Ge": [[0.67, 4.2, 5.48], [4.92, 1.06, 4.37], [14.03, 2.4, 7.53], [0.56, 13.73, 12.36], [13.45, 9.07, 6.53], [12.38, 0.59, 3.7], [13.83, 2.4, 10.8], [4.11, 4.18, 5.65], [7.24, 11.54, 8.58], [13.23, 3.52, 2.41], [12.85, 11.73, 4.46], [8.59, 9.63, 13.87], [11.43, 8.88, 3.88], [12.38, 8.81, 9.7], [2.95, 11.63, 0.03], [5.99, 1.81, 7.47], [12.93, 11.79, 11.33], [12.09, 3.78, 13.24], [4.71, 12.96, 6.99], [4.0, 10.34, 9.14], [5.31, 7.38, 10.31], [10.58, 7.19, 1.18], [2.72, 8.85, 12.07], [6.17, 10.68, 1.53], [8.66, 8.66, 10.27]], "S": [[13.32, 4.44, 6.94], [1.65, 6.88, 12.03], [12.8, 7.2, 1.54], [4.19, 5.44, 10.38], [8.47, 13.37, 9.22], [13.09, 13.71, 5.44], [5.33, 0.16, 2.37], [13.64, 7.08, 8.96], [6.52, 11.78, 6.47], [7.58, 2.86, 8.67], [13.57, 4.46, 0.43], [5.17, 11.69, 14.12], [10.38, 12.76, 8.96], [1.09, 2.45, 9.28], [12.48, 0.87, 8.06], [7.14, 1.02, 1.87], [5.62, 11.49, 10.12], [0.22, 10.48, 5.18], [4.74, 8.39, 8.39], [0.46, 1.61, 12.67], [2.65, 13.43, 13.07], [5.33, 0.04, 8.65], [11.91, 1.71, 9.85], [11.06, 3.46, 2.99], [9.64, 5.21, 0.71], [12.22, 10.23, 8.01], [6.9, 3.05, 1.71], [12.96, 12.26, 2.28], [9.02, 0.59, 12.08], [8.49, 9.72, 8.31], [10.44, 8.47, 13.69], [2.2, 10.24, 10.42], [11.63, 1.58, 13.68], [13.28, 12.58, 13.4], [6.53, 3.42, 12.72], [2.34, 12.0, 2.17], [1.0, 2.01, 5.77], [1.9, 9.71, 13.96], [5.93, 1.71, 11.78], [12.27, 7.53, 5.43], [5.57, 3.51, 0.22], [3.76, 2.91, 3.84], [3.11, 10.23, 2.89], [2.39, 5.54, 6.01], [3.07, 11.55, 7.52], [9.61, 7.88, 3.07], [4.15, 3.04, 7.53], [5.97, 5.37, 5.22], [13.35, 9.62, 11.54], [11.23, 2.23, 4.66], [7.12, 0.14, 12.53], [6.98, 8.71, 0.77], [6.85, 5.72, 7.06], [6.82, 1.41, 5.45], [12.76, 9.2, 2.1], [5.06, 10.56, 3.46], [8.27, 4.25, 7.3], [10.8, 11.62, 10.66], [0.29, 4.94, 3.44], [3.56, 13.92, 5.36], [10.24, 5.02, 13.07], [8.02, 11.82, 2.08], [9.63, 1.54, 13.92], [8.05, 10.17, 11.78], [11.29, 13.48, 2.35], [13.18, 4.44, 11.41], [4.91, 8.54, 12.17], [0.06, 13.1, 10.26], [0.68, 8.06, 7.76], [2.3, 6.24, 10.18], [8.83, 11.8, 0.18], [14.02, 1.44, 2.47], [7.45, 6.77, 10.41], [10.59, 7.55, 10.18], [10.85, 10.83, 4.82]]}}, "density": {"method": "The volume that VASP's r²SCAN+rVV10 gave after the learned potential's quench.", "known_error": "It was about 4% under the measured density in 32 chalcogenide glasses and films.", "g_per_cm3": 2.39}, "thermal_conductivity": {"method": "Calculated by the harmonic theory of Allen and Feldman, in r²SCAN+rVV10 without spin, by our plane-wave PAW DFT code. That relaxed the cell's atoms again at its volume, to 0.003 eV/Å, and found its force constants by perturbation theory, at 300 eV and Γ. They were interpolated to 4×4×4 wavevectors, with the long-ranged forces of the Born charges. A mode's diffusivity sums its couplings to the others by the heat flux, and we gave that sum's delta function a Gaussian's standard deviation of 0.63 meV, which is four spacings of the lower half of the modes. The modes have Bose–Einstein statistics, and the structure is frozen at every temperature. Anharmonicity, the long free paths of sound waves, any electrons' heat and a film's interfaces are left out.", "known_error": "It usually reads low, and it failed its check on changes. For about 35 chalcogenide glasses and films at room temperature, it gave a median of about 0.75 of the measured value, and 0.6 to 1.15 for eight in ten. Most bulk selenides read about 0.7, as did Ge₂Sb₂Te₅, the best-measured film, while one laboratory's films and two Te-rich glasses mostly read high. It followed the changes among bulk Ge–Ga–Se glasses, but among like tellurides it did worse than assuming none. Other temperatures are unchecked, and many such glasses soften or crystallise below 600 K.", "at_300_k_w_per_m_k": 0.154, "along_x_y_and_z_at_300_k_w_per_m_k": [0.15, 0.139, 0.173], "by_temperature_w_per_m_k": {"100 K": 0.121, "150 K": 0.136, "200 K": 0.145, "250 K": 0.151, "300 K": 0.154, "400 K": 0.158, "500 K": 0.16, "600 K": 0.161}}, "dielectric_response": {"method": "Perturbation theory in r²SCAN+rVV10 by our DFT code, on one shifted k-point, with the ions' part from the harmonic modes at Γ. One soft mode can dominate that part in a cell.", "known_error": "These weren't checked against measurements, and defect levels in a quenched cell's gap can inflate them. In 99 chalcogenide cells the electronic constant was a median 6% above that of a method in VASP, and the static one 9%.", "electronic_dielectric_constant": 4.08, "static_dielectric_constant": 5.19, "mean_born_charges_e": {"Ge": 2.41, "S": -0.8}}, "run_times": ["r²SCAN+rVV10 relaxation, perturbation theory with a field and Allen–Feldman sums in our DFT code (100 atoms): 492 s on 16 vCPUs (AMD EPYC)."]}